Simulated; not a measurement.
{"material": "A free film of polar orthorhombic (Pca2₁) ZrO2 with (110) faces, 6 layers of cations thick, at its crystal's own lattice, bare", "series": ["A free film of polar orthorhombic (Pca2₁) ZrO2 with (110) faces, at its crystal's own lattice, bare. What changes is the thickness.", "A free film of a compound in the phase polar orthorhombic (Pca2₁) with (110) faces, 6 layers of cations thick, at its crystal's own lattice, bare. What changes is the compound.", "A free film of ZrO2 with faces that come from the fluorite cube's {110}, 6 layers of cations thick, at its crystal's own lattice, bare. What changes is the phase and its face."], "method": "Plane-wave PAW DFT in VASP 6.6.1, with static nuclei and a 600 eV cutoff, on a neutral periodic film of Zr12O24 with 14 Å of vacuum and a dipole correction. It was cut from the crystal's r²SCAN+rVV10 structure (indexed on a cell of 5.273, 5.062 and 5.085 Å at 90.0°, 90.0° and 90.0°), with a face of 5.085 × 7.310 Å at 90.0°. Energies are on a 2×1 k-mesh that is shifted off Γ. Levels are on a 2×2 one with Γ, which can miss a band's edge, and so are HSE06's energies, as differences from r²SCAN+rVV10's. One-shot HSE06 is HSE06's energy and levels on r²SCAN+rVV10's orbitals, without self-consistency. There is no vibrational energy, substrate or electrode. The learned potential PET-MAD, with an electrostatic term of ours, relaxed 237 arrangements of a face on 1 cut between the layers of cations, with the inside held, and then 10 whole films. It also relaxed 4 starts made from the forms that like films take at another thickness or strain, in a smaller cell or in a like compound. With steps from PET-MAD, r²SCAN+rVV10 relaxed 1 structure. No larger cell was searched, and no other phase unless this film or a like one fell into it. Every atom was free, with no symmetry. The other functionals' values are single points on that structure and on its crystal's. By our own marks, a film keeps its phase if at most a twentieth of its middle layers' bonds break, as few are new, and as vectors they lie within 0.35 Å of the crystal's on average. A bond that moves by over 1.2 Å counts as broken.", "known_errors": ["r²SCAN+rVV10's bare surface energies, as means over Wulff shapes, against 17 measured on oxides, nearly all by calorimetry on powders: 28% off on average (our mark is 25%), and 7 are too large in size; the changes between them are 79% off (mark 50%), and 37 of 49 go the right way. This missed our marks. The measurements disagree too: monoclinic ZrO2 has 3.45 J/m² by its heat of solution (Radha et al., 2009), and 1.93 by that of adsorbing water (Drazin and Castro, 2015).", "r²SCAN+rVV10's shifts of the outer atoms, against 18 from diffraction on TiO2, Al2O3, MgO and ZnO: 64% off on average (our mark is 40%), and 12 are too large in size; 16 of 18 have the right sign. This missed our marks.", "The crystals' ionisation energies in HSE06, one-shot or self-consistent, against 9 from photoemission on oxides and GaN: 7% off on average (our mark is 10%), and 3 are too large in size; the changes between them are 71% off (mark 50%), and 24 of 27 go the right way. This missed our marks.", "A search with twice the effort, from another seed, found a lower form, by over 0.02 J/m², in 0 of 40 bare films that keep their phase. The largest gain was 0.00 J/m², or 0% of their mean surface energy.", "The records give the forms so found, but a film with no such start may have missed as much.", "In PBEsol, Quantum ESPRESSO's energies for each area differ from VASP's by 1.1% on average, in 82 of our bare films.", "On average over the 319 of our bare ZrO2 films that had both, one-shot HSE06 differs from self-consistent HSE06 by 0.2% in the energy for each area, +0.05 eV (+0.6%) in the ionisation energy and +0.12 eV (+2.4%) in the gap."], "thickness_at_the_crystal's_density_nm": 1.1, "r²SCAN+rVV10_phase": "Of the 50 bonds that its middle has as cut, it has broken 0, and it has made 0 new. As vectors they lie 0.12 Å from the crystal's. The coordination there is 6.8. So it keeps its phase.", "energies": {"about": "The film's energy over that of its crystal, for the area of its two faces, so it's their mean.", "surface_energy_J_per_m2": {"r²SCAN+rVV10": 1.868, "r²SCAN": 1.639, "PBEsol": 1.509, "LDA": 1.704, "one-shot HSE06": 1.516, "HSE06": 1.514, "spread_as_percent_of_the_main_value": 19}, "the_compound's_usual_phase": "monoclinic (P2₁/c)", "the_film's_energy_over_that_phase's_crystal_meV_per_cation": {"r²SCAN+rVV10": 756.9, "r²SCAN": 683.5, "PBEsol": 635.9, "LDA": 698.9, "one-shot HSE06": 648.5, "HSE06": 648.1}, "its_own_crystal's_part_of_that_meV_per_cation": {"r²SCAN+rVV10": 34.8, "r²SCAN": 50.0, "PBEsol": 52.3, "LDA": 40.1, "one-shot HSE06": 62.4, "HSE06": 62.7}}, "r²SCAN+rVV10_stress": {"about": "The film's stress beyond its crystal's, as the mean of its two faces. It's positive where a face would shrink, and x is along the cell's first axis.", "surface_stress_N_per_m": {"xx": -2.45, "yy": 0.71, "xy": -0.01}}, "r²SCAN+rVV10_polarisation": {"cations'_mean_shift_against_the_anions_along_x_y_and_the_normal_A": {"in_the_crystal": [-0.289, 0.0, 0.0], "in_the_film's_middle": [-0.278, 0.0, 0.0]}, "about_that_shift": "The film's is the crystal's, plus the mean change in each middle cation's offset from the centre of the 8 anions that are its nearest in the unstrained crystal.", "that_shift_in_the_middle_along_the_crystal's_as_percent_of_it": 96}, "levels_eV": {"the_top's_vacuum_over_the_bottom's": {"r²SCAN+rVV10": 0.0, "r²SCAN": 0.0, "PBEsol": 0.0, "LDA": 0.0, "HSE06": -0.01}, "about_the_edges": "Against the vacuum beside each face. The film's own edges are its last filled and first empty levels, wherever in the film they lie. The crystal's edges are those of the bulk, placed by the mean potential at the middle layers' cations, so they leave out surface states and confinement.", "the_film's_own_edges": {"r²SCAN+rVV10": {"top": {"ionisation_energy": 5.86, "electron_affinity": 1.85}, "bottom": {"ionisation_energy": 5.86, "electron_affinity": 1.86}, "gap": 4.0}, "one-shot HSE06": {"top": {"ionisation_energy": 6.6, "electron_affinity": 1.41}, "bottom": {"ionisation_energy": 6.61, "electron_affinity": 1.41}, "gap": 5.19}, "HSE06": {"top": {"ionisation_energy": 6.53, "electron_affinity": 1.45}, "bottom": {"ionisation_energy": 6.54, "electron_affinity": 1.45}, "gap": 5.09}}, "the_crystal's_edges": {"r²SCAN+rVV10": {"top": {"ionisation_energy": 6.11, "electron_affinity": 1.73}, "bottom": {"ionisation_energy": 6.12, "electron_affinity": 1.74}, "gap": 4.38}, "one-shot HSE06": {"top": {"ionisation_energy": 6.86, "electron_affinity": 1.25}, "bottom": {"ionisation_energy": 6.86, "electron_affinity": 1.26}, "gap": 5.61}, "HSE06": {"top": {"ionisation_energy": 6.79, "electron_affinity": 1.28}, "bottom": {"ionisation_energy": 6.79, "electron_affinity": 1.29}, "gap": 5.5}}}, "r²SCAN+rVV10_structure": {"about": "Coordinations are Hoppe's effective ones, with their weighted bond lengths. An anion's charge is Bader's, with its hydrogens'. A face's anions are those down to 1.2 Å under its outer layer of cations.", "space_group_within_0.05_A": "P2_1", "its_cut_leaves_two_like_faces": true, "the_crystal": {"coordination": 6.8, "bond_A": 2.148, "bader_charge_e": 2.68, "anions": ["4 O on 3 cations at 2.12 Å, -1.33 e", "4 O on 4 cations at 2.19 Å, -1.35 e"]}, "layers_of_cations_from_the_top": {"coordination": [5.3, 6.6, 6.8, 6.8, 6.6, 5.3], "bond_A": [2.075, 2.142, 2.145, 2.145, 2.142, 2.075], "bader_charge_e": [2.59, 2.67, 2.68, 2.68, 2.67, 2.59]}, "spacings_between_them_A": [1.306, 2.247, 1.446, 2.247, 1.306], "their_changes_from_the_crystal's_percent": [-18.4, 9.5, -9.7, 9.5, -18.4], "each_face's_anions_and_any_foreign_ones_inside": {"top": ["1 O on 2 cations at 2.01 Å, -1.26 e", "4 O on 3 cations at 2.12 Å, -1.32 e"], "bottom": ["1 O on 2 cations at 2.01 Å, -1.25 e", "4 O on 3 cations at 2.12 Å, -1.32 e"]}, "cell_A": [[5.085, 0.0, 0.0], [0.0, 7.31, 0.0], [0.0, 0.0, 23.5]], "fractional_positions": {"O": "0.5129 0.0034 0.7012; 0.0751 0.6064 0.7001; 0.9950 0.9883 0.6932; 0.5836 0.4836 0.6785; 0.1047 0.2761 0.6450; 0.5003 0.7733 0.6119; 0.6037 0.1677 0.6070; 0.9967 0.7655 0.6067; 0.5020 0.4796 0.5482; 0.1099 0.0869 0.5467; 0.0005 0.4654 0.5437; 0.6104 0.9667 0.5102; 0.1100 0.7577 0.4896; 0.5005 0.2591 0.4562; 0.6098 0.6376 0.4532; 0.0020 0.2449 0.4517; 0.4969 0.9592 0.3932; 0.1036 0.5565 0.3929; 0.0005 0.9513 0.3880; 0.6049 0.4485 0.3549; 0.0828 0.2409 0.3213; 0.4950 0.7363 0.3066; 0.5746 0.1187 0.2997; 0.0127 0.7211 0.2988", "Zr": "0.7472 0.2213 0.6826; 0.7649 0.7597 0.6812; 0.2521 0.0057 0.6267; 0.2457 0.5296 0.6259; 0.7461 0.7148 0.5342; 0.7538 0.2376 0.5272; 0.2539 0.4869 0.4727; 0.2461 0.0095 0.4657; 0.7459 0.1951 0.3740; 0.7521 0.7190 0.3731; 0.2651 0.9650 0.3187; 0.2473 0.5030 0.3173"}}, "run_times": ["a crystal's r²SCAN+rVV10 relaxation in VASP, with steps from PET-MAD, 2 runs (12 atoms): 274 to 1,361 s each on 16 vCPUs (AMD EPYC).", "a search of the faces with the learned potential PET-MAD, 2 runs (36 atoms): 141 to 289 s each on 16 vCPUs (AMD EPYC, Intel Xeon).", "a film's r²SCAN+rVV10 relaxation in VASP, with steps from PET-MAD (36 atoms): 358 s on 16 vCPUs (AMD EPYC).", "relaxations with the learned potential PET-MAD, 2 runs (36 atoms): 27 to 60 s each on 8 vCPUs (AMD EPYC).", "a film's single points in VASP, in r²SCAN+rVV10, r²SCAN, PBEsol and the LDA, with Bader's charges by critic2 (36 atoms): 332 s on 16 vCPUs (Intel Xeon).", "a film's one-shot HSE06 single point in VASP, after one in r²SCAN+rVV10 (36 atoms): 400 s on 16 vCPUs (AMD EPYC).", "a film's HSE06 single point in VASP, after one in r²SCAN+rVV10 (36 atoms): 1,571 s on 32 vCPUs (Intel Xeon).", "a crystal's single points in VASP, in r²SCAN+rVV10, r²SCAN, PBEsol and the LDA, with Bader's charges by critic2 (12 atoms): 159 s on 8 vCPUs (AMD EPYC).", "a crystal's one-shot HSE06 single point in VASP, after one in r²SCAN+rVV10, 3 runs (12 atoms): 171 to 278 s each on 8 vCPUs (AMD EPYC).", "a crystal's HSE06 single point in VASP, after one in r²SCAN+rVV10, 3 runs (12 atoms): 888 to 1,197 s each on 32 vCPUs (AMD EPYC).", "a crystal's single points in VASP, in r²SCAN+rVV10, r²SCAN, PBEsol and the LDA, with Bader's charges by critic2, 2 runs (12 atoms): 179 to 240 s each on 16 vCPUs (AMD EPYC)."]}